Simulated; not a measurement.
{"formula": "LaAgOS", "space_group": "P4/nmm", "property": "large polarons", "method": {"name": "r²SCAN, by Fröhlich's model and Feynman's solution of it, from the band masses, the Born charges and the vibrations at Γ", "program": "dft", "known_error": "In our tests on six simple semiconductors and halides, the electrons' coupling lay within 20% of the value that follows from measurements in five (listed by Devreese, arXiv:cond-mat/0004497) and was half of it in CuCl (whose measured phonon we took from memory), and holes, edges of d or f bands and compounds of Pb, Bi or Po weren't tested."}, "notes": ["Masses are in electron masses, at the polar phonons' energy from each band edge, and α is the Fröhlich coupling. The model leaves out short-range forces, which can trap a carrier whatever its α.", "The remaining notes are on the crystal's structure and ground state.", "r²SCAN puts Cu's and Ag's filled d levels too high, so such a compound's gap is typically 0.6 to 1.1 eV too narrow, and can close."], "structure": {"origin_choice": 2, "cell": {"a": 4.069, "c": 9.099}, "sites": [["Ag", "2a", 0.75, 0.25, 0], ["La", "2c", 0.25, 0.25, 0.3646], ["O", "2b", 0.75, 0.25, 0.5], ["S", "2c", 0.25, 0.25, 0.8081]], "relaxed_in": "r²SCAN", "starting_structure": "a measured one from the Crystallography Open Database"}, "values": {"electron_frohlich_coupling": 1.47, "electron_polaron_binding_meV": 56, "electron_polaron_mass_m_e": 0.5, "hole_frohlich_coupling": 2.21, "hole_polaron_binding_meV": 86, "hole_polaron_mass_m_e": 1.3, "mean_longitudinal_polar_phonon_meV": 37}, "ground_state": {"method": "r²SCAN", "program": "dft", "energy_above_hull_meV_per_atom": 0, "magnetic_order": "none"}, "notes_on_the_results": {"notes": ["ε∞ is 6.25 and ε₀ is 26.4, and 1/ε∞ − 1/ε₀, as a mean over directions, is 0.121. The longitudinal polar modes that screen most lie between 19 and 64 meV. One mean stands for them only roughly.", "Electrons, at Γ: the conductivity mass is 0.38, and α uses ⟨√m⟩² = 0.38. Summed over the polar modes, α is 1.47, and with a mean phonon of 37 meV the length √(ħ/2mω) is 16.4 Å. The polaron is bound by 56.1 meV, and its mass is 0.50.", "Holes, at Γ: the conductivity mass is 0.83, and α uses ⟨√m⟩² = 0.86, over 2 bands. Summed over the polar modes, α is 2.21, and with a mean phonon of 38 meV the length √(ħ/2mω) is 10.8 Å. The polaron is bound by 85.5 meV, and its mass is 1.3. The bands' mixing, which is left out, would make the polaron heavier. By direction and band, the masses run from about 0.31 to 2.2 or more, so one mass stands for them only roughly."]}, "run_times": {"this_property": ["r²SCAN DFPT Γ-point phonons, permittivity and Born charges with their ground state (8 atoms, 100 k-points, 400-point k-mesh for the field's response in a reduced basis): 48 s on 16 vCPUs (AMD EPYC).", "r²SCAN single point with band energies (8 atoms, 64 k-points, bands at 49 k-points): 6 s on 4 vCPUs (AMD EPYC).", "Together these used 13 vCPU-minutes."]}}